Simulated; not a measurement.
{"formula": "Gd5CoSb2", "space_group": "Pnma", "property": "Bader charges", "method": {"name": "r²SCAN+rVV10, with Bader's analysis of the density", "program": "our DFT code", "known_error": "In our tests on over 100 crystals, our DFT code's and VASP's mean charges of an element differed by 0.01 e in the median, and by about 0.3 e at most, in perchlorates, where our DFT code's match a calculation with all the electrons."}, "notes": ["Sites are numbered by element in the order of the structure's list, and are given only where an element's atoms differ by 0.05 e or more.", "A Bader charge is not an oxidation state: in a salt it's usually smaller, and in an alloy it also counts how the atoms share the space.", "Our own script averages the atoms' charges, and gives any maximum of the density on a bond between two like atoms of a non-metal or metalloid to those atoms.", "Electrons between the atoms, as in an electride, count as an atom's unless the density has a maximum there.", "The values leave out spin–orbit coupling.", "The remaining notes are on the crystal's structure and ground state.", "r²SCAN+rVV10 can give a metal moments that are too large, or that the real one lacks, and can choose the wrong order."], "structure": {"cell": {"a": 12.084, "b": 9.003, "c": 7.922}, "sites": [["Gd", "4c", 0.0022, 0.25, 0.0529], ["Gd", "4c", 0.1933, 0.25, 0.6198], ["Gd", "4c", 0.2947, 0.25, 0.1524], ["Gd", "8d", 0.067, 0.5416, 0.3145], ["Co", "4c", 0.015, 0.25, 0.4183], ["Sb", "8d", 0.1731, 0.0083, 0.9253]], "relaxed_in": "r²SCAN+rVV10", "starting_structure": "a calculated one from the Open Quantum Materials Database"}, "values": {"mean_charges_e": {"Gd": 1.15, "Co": -2.02, "Sb": -1.86}, "charges_of_unlike_sites_e": {"Gd1": 1.05, "Gd2": 1.22, "Gd3": 1.27, "Gd4": 1.09}, "mean_basin_volumes_Å3": {"Gd": 21.8, "Co": 28.7, "Sb": 38.9}}, "ground_state": {"method": "r²SCAN+rVV10", "program": "our DFT code", "energy_above_hull_meV_per_atom": 0, "magnetic_order": "ferrimagnetic"}, "run_times": {"this_property": ["Our DFT code, r²SCAN+rVV10 single point with Bader charges (32 atoms, 96 k-points, spin-polarised): 6.1 min on 16 vCPUs (AMD EPYC)."]}}